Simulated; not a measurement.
{"formula": "CsZnO", "space_group": "Immm", "property": "relaxed structure and formation energy", "method": {"name": "r²SCAN+rVV10", "program": "dft"}, "notes": ["A learned potential took the relaxation's first steps, and DFT finished it. No distortion of lower symmetry was looked for, except any that an order of spins or orbitals brings, so the crystal may be unstable against one.", "The hull is built from a list of measured and predicted phases of these elements, in the same method. Most of those were relaxed by a learned potential and then loosely by DFT, which in a few left the potential's cell as it was.", "The formation energy is relative to bcc Cs, hcp Zn and O₂ molecules.", "Our list of phases has no other structure of this formula, so none was compared.", "The gap of an oxide of Zn, Cd, In or tetravalent Sn in r²SCAN+rVV10 is often half the real one."], "values": {"formation_energy_eV_per_atom": -1.215, "energy_above_hull_meV_per_atom": 33, "cohesive_energy_eV_per_atom": 2.99, "band_gap_eV": 1.21, "gap_is_direct": true, "least_direct_gap_eV": 1.21, "density_g_per_cm3": 4.41, "volume_Å3_per_atom": 26.88, "magnetic_order": "none", "dimensions_of_bonding": 3, "is_polar": false, "nearest_neighbours_Å": {"Zn–O": 1.94, "Cs–O": 3.02}, "neighbours": {"Cs": "4 O (2 at 3.02 and 2 at 3.14 Å) [CsO₄, with angles of 99, 105 and 149°]", "Zn": "2 O at 1.94 Å (95° apart) and 1 Zn at 2.35 Å", "O": "2 Zn at 1.94 Å (85° apart) and 4 Cs (2 at 3.02 and 2 at 3.14 Å) [OZn₂Cs₄ octahedron, angles 81 to 105°]"}, "shortest_distances_of_other_pairs_Å": {"Cs–Zn": 3.54, "Cs–Cs": 3.98}, "lowest_mixture_of_other_formulas": [{"formula": "Cs2ZnO2", "space_group": "P2_1/c", "share_of_atoms": 0.772, "formation_energy_eV_per_atom": -1.494, "structure_is_from": "the Materials Project"}, {"formula": "CsZn13", "space_group": "Fm-3c", "share_of_atoms": 0.173, "formation_energy_eV_per_atom": -0.044, "structure_is_by_analogy": true}, {"formula": "Cs2Zn3O4", "space_group": "Ibam", "share_of_atoms": 0.056, "formation_energy_eV_per_atom": -1.584, "structure_is_from": "OQMD"}], "energy_above_that_mixture_meV_per_atom": 33}, "structure": {"cell": {"a": 4.98, "b": 5.81, "c": 11.146}, "sites": [["Cs", "4i", 0, 0, 0.2992], ["Zn", "4e", 0.236, 0, 0], ["O", "4j", 0.5, 0, 0.128]], "relaxed_in": "r²SCAN+rVV10", "before_relaxation": {"source": "a guess, made by putting other elements into another crystal's structure, and relaxing or resizing it with learned potentials", "space_group": "Immm", "cell": {"a": 4.947, "b": 5.923, "c": 11.266}, "sites": [["Cs", "4i", 0, 0, 0.2986], ["Zn", "4e", 0.2354, 0, 0], ["O", "4j", 0.5, 0, 0.1263]]}}, "notes_on_the_results": {"notes": ["The relaxed crystal is itself among the listed phases, one built by analogy with a form of RbZnO.", "No moments survive from a start with parallel spins.", "The band gap is direct, at the zone-boundary point k = (0.5, 0.5, 0). The valence bands are as high at the zone-boundary point k = (0.5, 0.5, 0.5), to within 0.01 eV. Here k is in the reciprocal axes of the conventional cell."], "on_the_method": {"known_error": "On compounds with a large volume per atom in our tests, it missed measured formation enthalpies by 0.06 eV per atom and volumes by 1.7% on average. Its competing phases and elements may have used any of our builds. Put on one zero, their energies agreed within 0.13 meV per atom in nine of ten, but about one magnetic run in fifty ended in another state."}}, "run_times": {"relaxation_and_ground_state": ["The learned potential PET-MAD, first guess at the structure, which DFT may not use (6 atoms): 11 s on 4 vCPUs (AMD EPYC).", "r²SCAN+rVV10 single point, 2 runs (6 atoms): 7 s (48 k-points, spin-polarised) and 9 s (240 k-points) on 4 vCPUs (AMD EPYC).", "r²SCAN+rVV10 relaxation (6 atoms, 48 k-points, 6 steps): 10 s on 4 vCPUs (AMD EPYC).", "r²SCAN+rVV10 single point with band energies, 3 runs (6 atoms, 72 k-points): from 4 s (bands at 19 k-points) to 8 s (bands at 82 k-points) on 4 vCPUs (AMD EPYC), summing to 19 s.", "Together these used 3.7 vCPU-minutes."]}}